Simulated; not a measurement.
{"formula": "MnAl2Se2S2", "space_group": "C2", "property": "surface energy and band edges", "of": {"face": "(1 1 -1)", "terminations": ["S, with Mn at 0.65 Å beneath it as cut", "Se, with Al at 0.55 Å beneath it as cut"]}, "method": {"name": "r²SCAN on a slab", "program": "dft"}, "notes": ["The cut breaks 3.0 Al–S (2.27 Å) and 3.0 Mn–Se (2.55 Å) bonds per nm², for the two new faces together.", "The slab's two sides differ, so its energy and stress are their means, and any pair of numbers is in the order of the terminations.", "The slab is bare and stoichiometric. A learned potential (PET-OMat) chose its cut.", "The remaining notes are on the crystal's structure and ground state.", "r²SCAN can choose the wrong magnetic order, or give one to a crystal that really has none."], "caution": "Some of these results are doubtful; see the notes after them.", "structure": {"cell": {"a": 7.838, "b": 10.487, "c": 5.538, "beta": 133.85}, "sites": [["Mn", "2a", 0, 0, 0], ["Al", "2a", 0, 0.5057, 0], ["Al", "2b", 0, 0.2635, 0.5], ["Se", "4c", 0.2343, 0.6416, 0.4818], ["S", "4c", 0.2249, 0.3796, 0.9786]], "relaxed_in": "r²SCAN", "starting_structure": "a calculated one from the Open Quantum Materials Database", "slab": {"atoms": 70, "thickness_A": 24.5, "surface_cell": {"a": 6.55, "b": 10.39, "gamma": 99.7}}}, "values": {"mean_surface_energy_J_per_m2": null, "ionisation_energy_eV": null, "electron_affinity_eV": null}, "ground_state": {"method": "r²SCAN", "program": "dft", "energy_above_hull_meV_per_atom": 5, "magnetic_order": "antiferromagnetic"}, "notes_on_the_results": {"notes": ["As cut, the slab has an electric field inside, from a polar cut or from charge that passes between its sides, and it wasn't relaxed. Another termination of this face needn't have one. Such a field tilts a slab's levels, and makes its energy depend on its thickness. So its figures are unreliable, and none is given as a value.", "The remaining notes are on the crystal's structure and ground state.", "Without a U, the gap in r²SCAN of a compound with moments on an open d shell can be several times too narrow."], "on_the_method": {"known_error": "None applies, since it gives no value."}}, "run_times": {"this_property": ["The learned potential PET-OMat, first guess at the structure, which DFT may not use (14 atoms): 11 s on 4 vCPUs (AMD EPYC).", "The learned potential PET-OMat, screening and relaxations of candidate slabs, 6 runs (at most 96 atoms): from 89 s (1 face) to 4.8 min (14 faces) on 16 vCPUs (AMD EPYC), summing to 14 min.", "r²SCAN single point, 29 runs (spin-polarised): from 9 s (14 atoms, 40 k-points) to 9.8 min (70 atoms, 45 k-points, cell with vacuum) on 16 vCPUs (AMD EPYC), summing to 67 min.", "r²SCAN relaxation in a fixed cell, 4 runs (spin-polarised, cell with vacuum): from 99 s (84 atoms, 2 k-points, 6 steps) to 3.6 min (84 atoms, 4 k-points, 8 steps) on 16 vCPUs (AMD EPYC), summing to 9.8 min.", "r²SCAN single point with band energies, 2 runs (bands at 14 k-points, spin-polarised, cell with vacuum): 6.2 min (84 atoms, 9 k-points) and 8.7 min (126 atoms, 4 k-points) on 16 vCPUs (AMD EPYC).", "r²SCAN single point with band energies (14 atoms, 24 k-points, bands at 1 k-point, spin-polarised): 13 s on 4 vCPUs (AMD EPYC).", "HSE06 single point with band energies (14 atoms, 24 k-points, bands at 5 k-points, spin-polarised): 49 s on 16 vCPUs (AMD EPYC).", "HSE06 single point, 2 runs (spin-polarised, cell with vacuum): 5.5 min (56 atoms, 4 k-points) and 6.7 min (84 atoms, 2 k-points) on 16 vCPUs (AMD EPYC).", "Together these used 31 vCPU-hours.", "These runs were for 7 cuts of its faces together."]}}